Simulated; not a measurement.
{"material": "Hf₂Ga₃ on GaAs(110)", "family": "metallic compounds on III–V and II–VI semiconductors", "design": {"semiconductor": "GaAs", "face": "(110)", "contact": "Hf2Ga3"}, "name": "Hf₂Ga₃ on GaAs(110)", "semiconductor": "GaAs", "semiconductor_face": "(110)", "contact": "Hf2Ga3", "contact_structure": "relaxed from COD 1522706", "contact_space_group": "Fdd2", "spin": "none, so any magnetic order is left out", "terminating_element": null, "segregated_element": null, "method": "Periodic cells of alternating semiconductor and contact, each with two interfaces and its own orientation of the contact, which takes the strain. The learned potential PET-MAD chose each cell's endings and arrangement. Our DFT code then relaxed all but the semiconductor's middle in r²SCAN (PAW, 480 eV). A barrier joins r²SCAN's Fermi level to the bulk's HSE06 band edges through the electrostatic potential in that middle, with spin–orbit coupling in the valence edge. It and the interface energy are means of the cell's two interfaces. The interface energy is against the bulk semiconductor and the strained contact, whose strain energy is the learned potential's, at the chemical potentials given, which are in the middle of any range that is left free, and against the pure element for any added atoms. That with no reservoir has each cell at the potentials that favour it least, of those that the two crystals allow. A relaxation has settled once its forces are under 0.12 eV/Å and the next step promises under 0.03 eV, or once they are under 0.35 eV/Å and two steps have gained under 0.03 eV.", "check_against_measurements": {"summary": "This method failed its comparison with measurements on such contacts. Against 47 published barriers of cleanly laid contacts on III–V crystals, nearly all pure metals and two on an antimony-covered face, it was 0.30 eV off (root mean square), and 0.19 eV too low on average. The difference between two contacts on one crystal was 0.22 eV off, which is worse than the 0.17 eV of predicting none, though the difference between two semiconductors under one metal did beat that. These compounds, the ordered alloys and interface energies are unchecked. So these values are this method's, and aren't known to be a real contact's.", "properties": {}}, "notes": ["arsenic's chemical potential is against its layers as r²SCAN relaxed them, which lie much further apart than in grey arsenic", "every interface is clean and at 0 K; the search lets the outer 3 to 4 Å of each crystal mix, which for a reactive metal can take up most or all of the contact, as that may be only 11 Å thick", "the search is short and can miss the lowest arrangement, and the barriers have no image lowering or band bending", "the k-mesh is shifted to leave out the zone's centre, so states at a band's very edge aren't sampled; a negative barrier means that the Fermi level lies in the band, and its size is rough", "VASP supplied the band edges' small steps from the k-mesh to the true extrema, and the spin–orbit shift"], "electron_barrier_eV": 0.45, "hole_barrier_eV": 0.78, "hse06_band_gap_eV": 1.23, "interface_energy_J_per_m2": 0.85, "interface_energy_with_no_reservoir_J_per_m2": 1.31, "values_are": "means over the cells", "cells_without_a_result": 0, "barrier_standard_error_eV": 0.1, "barrier_standard_error_is": "from the 0.14 eV by which such a contact's cells usually scatter", "chemical_potentials_against_the_elements_eV": {"Ga": -0.45, "As": -0.45, "Hf": -0.72}, "cells": [{"contact_face": "(110)", "contact_strains_percent": [4.1, -3.0], "area_angstrom2": 45.5, "formula": "As29Ga48Hf17", "electron_barrier_eV": 0.43, "hole_barrier_eV": 0.8, "interface_energy_J_per_m2": 0.82, "rough_electron_barriers_at_the_semiconductors_upper_and_lower_faces_from_the_field_in_its_middle_eV": [0.37, 0.49], "k_mesh": [6, 4, 1], "largest_force_eV_per_angstrom": 0.043, "relaxation_settled": true, "thickest_mixed_layer_angstrom": 0.8, "contact_atoms": 37, "contact_atoms_over_3.6_angstrom_from_the_semiconductors": 24, "structure_from_the_learned_potential": {"lattice_angstrom": [[0.0, 5.671, 0.0], [-8.019, 0.0, 0.0], [-2.519, 1.891, 42.804]], "species": ["Ga", "Ga", "Ga", "Ga", "Hf", "Ga", "Hf", "Hf", "Ga", "Hf", "As", "As", "Ga", "As", "Ga", "Ga", "As", "Ga", "As", "As", "As", "Ga", "Ga", "Ga", "Ga", "As", "As", "Ga", "As", "Ga", "As", "Ga", "As", "Ga", "As", "Ga", "As", "Ga", "As", "Ga", "As", "Ga", "As", "Ga", "As", "Ga", "As", "Ga", "As", "Ga", "As", "Ga", "As", "Ga", "As", "As", "As", "Ga", "Ga", "Ga", "Ga", "As", "As", "As", "Hf", "As", "Ga", "Ga", "Hf", "Ga", "Hf", "Hf", "Ga", "Hf", "Ga", "Ga", "Ga", "Ga", "Hf", "Ga", "Hf", "Hf", "Ga", "Hf", "Ga", "Ga", "Ga", "Ga", "Hf", "Ga", "Hf", "Hf", "Ga", "Hf"], "cartesian_positions_angstrom": [[-3.802, 2.618, -18.867], [-1.331, 3.372, -18.595], [-5.325, 4.927, -18.49], [-6.886, 2.675, -18.19], [-7.892, 5.549, -17.653], [-2.269, 1.214, -17.144], [-3.098, 4.069, -16.556], [-5.004, 1.343, -16.541], [-5.791, 4.108, -16.007], [-0.131, 2.493, -15.68], [-1.148, 5.252, -15.296], [-2.651, 2.26, -14.574], [-3.904, 5.601, -14.284], [-6.221, 1.47, -14.063], [-7.178, 4.913, -13.961], [-2.104, 2.911, -12.13], [-4.054, 4.38, -12.082], [-5.947, 2.755, -11.96], [-7.991, 4.098, -11.864], [-2.023, 1.426, -10.127], [-5.975, 1.382, -9.966], [0.0, 5.691, -10.005], [-3.995, 5.66, -9.988], [-1.998, 2.809, -8.05], [-6.019, 2.852, -8.001], [-3.992, 4.231, -8.013], [-0.013, 4.258, -8.016], [-4.01, 0.0, -6.015], [-6.015, 1.418, -6.015], [0.0, 0.0, -6.015], [-2.005, 1.418, -6.015], [-2.005, 2.835, -4.01], [-4.01, 4.253, -4.01], [-6.015, 2.835, -4.01], [0.0, 4.253, -4.01], [0.0, 0.0, -2.005], [-2.005, 1.418, -2.005], [-4.01, 0.0, -2.005], [-6.015, 1.418, -2.005], [-6.015, 2.835, 0.0], [0.0, 4.253, 0.0], [-2.005, 2.835, 0.0], [-4.01, 4.253, 0.0], [-4.01, 0.0, 2.005], [-6.015, 1.418, 2.005], [0.0, 0.0, 2.005], [-2.005, 1.418, 2.005], [-2.005, 2.835, 4.01], [-4.01, 4.253, 4.01], [-6.015, 2.835, 4.01], [0.0, 4.253, 4.01], [0.0, 0.0, 6.015], [-2.005, 1.418, 6.015], [-4.01, 0.0, 6.015], [-6.015, 1.418, 6.015], [-4.008, 4.181, 7.954], [-0.012, 4.258, 8.04], [-6.05, 2.84, 8.016], [-1.977, 2.791, 8.062], [-4.028, 5.644, 9.833], [-8.002, 5.614, 10.075], [-5.995, 1.464, 10.051], [-1.999, 1.421, 10.139], [-4.021, 4.426, 11.991], [-3.886, 1.772, 12.157], [-7.872, 4.47, 12.226], [-6.778, 2.257, 12.347], [-1.203, 1.818, 12.911], [-2.088, 4.524, 13.728], [-4.625, 5.822, 14.234], [-7.313, 0.384, 14.43], [-5.282, 3.086, 14.626], [-0.035, 3.08, 15.08], [-2.496, 1.71, 15.379], [-3.442, 4.511, 16.202], [-0.999, 5.301, 16.5], [-4.939, 1.146, 16.623], [-6.564, 4.52, 16.794], [-7.509, 1.714, 17.53], [-1.87, 3.087, 17.917], [-4.663, 3.216, 18.381], [-2.746, 5.986, 18.563], [-5.547, 5.959, 18.96], [-7.924, 4.574, 19.383], [-0.831, 1.689, 20.065], [-6.433, 2.477, 20.386], [-2.413, 3.917, 20.378], [-4.006, 1.692, 20.694], [-4.936, 4.582, 21.378], [-7.324, 5.949, 21.836], [-2.081, 5.996, 22.205], [-0.183, 3.156, 22.419], [-2.963, 3.131, 22.786], [-5.333, 1.708, 23.241]]}, "structure_relaxed_in_r2scan": {"lattice_angstrom": [[0.0, 5.671, 0.0], [-8.019, 0.0, 0.0], [-2.583, 1.964, 42.803]], "species": ["Ga", "Ga", "Ga", "Ga", "Hf", "Ga", "Hf", "Hf", "Ga", "Hf", "As", "As", "Ga", "As", "Ga", "Ga", "As", "Ga", "As", "As", "As", "Ga", "Ga", "Ga", "Ga", "As", "As", "Ga", "As", "Ga", "As", "Ga", "As", "Ga", "As", "Ga", "As", "Ga", "As", "Ga", "As", "Ga", "As", "Ga", "As", "Ga", "As", "Ga", "As", "Ga", "As", "Ga", "As", "Ga", "As", "As", "As", "Ga", "Ga", "Ga", "Ga", "As", "As", "As", "Hf", "As", "Ga", "Ga", "Hf", "Ga", "Hf", "Hf", "Ga", "Hf", "Ga", "Ga", "Ga", "Ga", "Hf", "Ga", "Hf", "Hf", "Ga", "Hf", "Ga", "Ga", "Ga", "Ga", "Hf", "Ga", "Hf", "Hf", "Ga", "Hf"], "cartesian_positions_angstrom": [[-3.836, 2.628, -18.88], [-1.282, 3.258, -18.602], [-5.279, 4.931, -18.535], [-6.776, 2.607, -18.225], [-7.893, 5.466, -17.669], [-2.278, 1.193, -17.211], [-3.065, 4.063, -16.567], [-4.969, 1.3, -16.481], [-5.806, 4.086, -16.083], [-0.107, 2.539, -15.704], [-1.136, 5.386, -15.269], [-2.692, 2.311, -14.566], [-3.81, 5.574, -14.31], [-6.299, 1.459, -14.052], [-7.174, 4.864, -13.976], [-2.118, 2.934, -12.123], [-4.079, 4.403, -12.084], [-5.964, 2.735, -11.973], [-7.996, 4.1, -11.828], [-2.042, 1.432, -10.118], [-5.991, 1.389, -9.956], [-0.018, 5.699, -10.006], [-4.01, 5.666, -9.985], [-2.009, 2.815, -8.053], [-6.034, 2.86, -8.003], [-4.005, 4.232, -8.009], [-0.026, 4.269, -8.006], [-4.01, 0.0, -6.015], [-6.015, 1.418, -6.015], [0.0, 0.0, -6.015], [-2.005, 1.418, -6.015], [-2.005, 2.835, -4.01], [-4.01, 4.253, -4.01], [-6.015, 2.835, -4.01], [0.0, 4.253, -4.01], [0.0, 0.0, -2.005], [-2.005, 1.418, -2.005], [-4.01, 0.0, -2.005], [-6.015, 1.418, -2.005], [-6.015, 2.835, 0.0], [0.0, 4.253, 0.0], [-2.005, 2.835, 0.0], [-4.01, 4.253, 0.0], [-4.01, 0.0, 2.005], [-6.015, 1.418, 2.005], [0.0, 0.0, 2.005], [-2.005, 1.418, 2.005], [-2.005, 2.835, 4.01], [-4.01, 4.253, 4.01], [-6.015, 2.835, 4.01], [0.0, 4.253, 4.01], [0.0, 0.0, 6.015], [-2.005, 1.418, 6.015], [-4.01, 0.0, 6.015], [-6.015, 1.418, 6.015], [-4.015, 4.173, 7.947], [-0.026, 4.259, 8.045], [-6.062, 2.844, 8.015], [-1.988, 2.778, 8.062], [-4.025, 5.634, 9.833], [-7.998, 5.591, 10.122], [-5.995, 1.461, 10.037], [-2.009, 1.401, 10.106], [-3.939, 4.384, 11.984], [-3.833, 1.788, 12.16], [-7.761, 4.521, 12.327], [-6.764, 2.214, 12.325], [-1.179, 1.866, 12.919], [-2.087, 4.548, 13.788], [-4.556, 5.908, 14.264], [-7.272, 0.451, 14.461], [-5.333, 3.201, 14.544], [-0.075, 3.129, 15.176], [-2.46, 1.726, 15.388], [-3.504, 4.545, 16.23], [-0.978, 5.307, 16.5], [-4.986, 1.218, 16.587], [-6.512, 4.566, 16.806], [-7.522, 1.726, 17.548], [-1.842, 3.123, 17.892], [-4.641, 3.211, 18.389], [-2.754, 6.009, 18.541], [-5.544, 5.974, 18.974], [-7.905, 4.582, 19.376], [-0.882, 1.724, 20.07], [-6.429, 2.434, 20.369], [-2.422, 3.94, 20.364], [-3.962, 1.709, 20.683], [-4.961, 4.567, 21.37], [-7.314, 5.976, 21.794], [-2.066, 5.996, 22.206], [-0.19, 3.18, 22.374], [-2.971, 3.136, 22.773], [-5.309, 1.707, 23.235]]}}, {"contact_face": "(110)", "contact_strains_percent": [4.1, -3.0], "area_angstrom2": 45.5, "formula": "As28Ga47Hf16", "electron_barrier_eV": 0.47, "hole_barrier_eV": 0.76, "interface_energy_J_per_m2": 0.87, "rough_electron_barriers_at_the_semiconductors_upper_and_lower_faces_from_the_field_in_its_middle_eV": [0.62, 0.31], "k_mesh": [6, 4, 1], "largest_force_eV_per_angstrom": 0.102, "relaxation_settled": true, "thickest_mixed_layer_angstrom": 0.4, "contact_atoms": 35, "contact_atoms_over_3.6_angstrom_from_the_semiconductors": 22, "structure_from_the_learned_potential": {"lattice_angstrom": [[0.0, 5.671, 0.0], [-8.019, 0.0, 0.0], [1.002, -0.774, 41.764]], "species": ["Ga", "Ga", "Ga", "Ga", "Hf", "Hf", "Ga", "Hf", "Ga", "Hf", "Ga", "As", "Ga", "As", "As", "As", "Ga", "Ga", "Ga", "Ga", "As", "As", "Ga", "As", "Ga", "As", "Ga", "As", "Ga", "As", "Ga", "As", "Ga", "As", "Ga", "As", "Ga", "As", "Ga", "As", "Ga", "As", "Ga", "As", "Ga", "As", "Ga", "As", "Ga", "As", "As", "As", "Ga", "Ga", "Ga", "As", "Ga", "As", "As", "Ga", "Ga", "As", "As", "Ga", "As", "Hf", "Ga", "Hf", "Hf", "Ga", "Hf", "Ga", "Ga", "Ga", "Ga", "Hf", "Ga", "Hf", "Hf", "Ga", "Hf", "Ga", "Ga", "Ga", "Ga", "Hf", "Ga", "Hf", "Hf", "Ga", "Hf"], "cartesian_positions_angstrom": [[-2.059, 5.44, -16.59], [-0.385, 3.263, -16.255], [-4.418, 4.641, -16.178], [-6.842, 5.368, -15.93], [-5.866, 2.455, -15.315], [-0.796, 1.152, -14.558], [-3.516, 1.177, -14.525], [-2.512, 4.073, -14.182], [-7.726, 3.39, -13.606], [-5.612, 5.268, -13.461], [-5.451, 2.356, -12.513], [-0.254, 5.37, -12.422], [-2.043, 2.159, -12.215], [-3.824, 4.133, -11.845], [-5.972, 1.429, -10.153], [-2.017, 1.41, -9.925], [0.015, 5.743, -9.976], [-3.997, 5.645, -9.912], [-6.002, 2.786, -8.054], [-2.015, 2.887, -7.976], [-7.992, 4.23, -8.063], [-4.034, 4.229, -7.961], [-4.01, 0.0, -6.015], [-6.015, 1.418, -6.015], [0.0, 0.0, -6.015], [-2.005, 1.418, -6.015], [-2.005, 2.835, -4.01], [-4.01, 4.253, -4.01], [-6.015, 2.835, -4.01], [0.0, 4.253, -4.01], [0.0, 0.0, -2.005], [-2.005, 1.418, -2.005], [-4.01, 0.0, -2.005], [-6.015, 1.418, -2.005], [-6.015, 2.835, 0.0], [0.0, 4.253, 0.0], [-2.005, 2.835, 0.0], [-4.01, 4.253, 0.0], [-4.01, 0.0, 2.005], [-6.015, 1.418, 2.005], [0.0, 0.0, 2.005], [-2.005, 1.418, 2.005], [-2.005, 2.835, 4.01], [-4.01, 4.253, 4.01], [-6.015, 2.835, 4.01], [0.0, 4.253, 4.01], [0.0, 0.0, 6.015], [-2.005, 1.418, 6.015], [-4.01, 0.0, 6.015], [-6.015, 1.418, 6.015], [-8.022, 4.239, 8.002], [-4.012, 4.269, 8.062], [-2.031, 2.837, 8.005], [-5.994, 2.84, 8.017], [-8.017, 5.73, 9.941], [-2.048, 1.403, 9.996], [-4.029, 5.618, 10.139], [-5.987, 1.407, 10.027], [-7.986, 4.226, 11.84], [-2.042, 2.903, 11.906], [-5.934, 2.836, 11.994], [-4.014, 4.341, 12.306], [-1.511, 1.632, 13.924], [-7.963, 5.331, 13.982], [-6.011, 1.645, 14.264], [-5.189, 4.604, 14.896], [-2.816, 3.292, 15.37], [-7.995, 3.096, 15.769], [-2.0, 0.28, 16.063], [-7.193, 0.277, 16.439], [-4.816, 1.733, 16.756], [-3.945, 4.642, 17.502], [-2.309, 2.424, 17.784], [-6.292, 3.776, 17.837], [-0.671, 4.588, 18.167], [-7.813, 1.696, 18.784], [-5.416, 0.369, 19.241], [-2.625, 0.312, 19.616], [-4.521, 3.153, 19.869], [-1.74, 3.185, 20.215], [-7.37, 4.538, 20.697], [-6.462, 1.783, 21.344], [-0.847, 0.984, 21.655], [-4.862, 5.239, 21.667], [-3.247, 1.776, 21.995], [-2.348, 4.551, 22.638], [-7.998, 3.192, 23.106], [-5.185, 3.134, 23.472], [-7.096, 0.324, 23.715], [-4.302, 0.325, 24.066], [-1.95, 1.732, 24.594]]}, "structure_relaxed_in_r2scan": {"lattice_angstrom": [[0.0, 5.671, 0.0], [-8.019, 0.0, 0.0], [0.99, -0.805, 41.722]], "species": ["Ga", "Ga", "Ga", "Ga", "Hf", "Hf", "Ga", "Hf", "Ga", "Hf", "Ga", "As", "Ga", "As", "As", "As", "Ga", "Ga", "Ga", "Ga", "As", "As", "Ga", "As", "Ga", "As", "Ga", "As", "Ga", "As", "Ga", "As", "Ga", "As", "Ga", "As", "Ga", "As", "Ga", "As", "Ga", "As", "Ga", "As", "Ga", "As", "Ga", "As", "Ga", "As", "As", "As", "Ga", "Ga", "Ga", "As", "Ga", "As", "As", "Ga", "Ga", "As", "As", "Ga", "As", "Hf", "Ga", "Hf", "Hf", "Ga", "Hf", "Ga", "Ga", "Ga", "Ga", "Hf", "Ga", "Hf", "Hf", "Ga", "Hf", "Ga", "Ga", "Ga", "Ga", "Hf", "Ga", "Hf", "Hf", "Ga", "Hf"], "cartesian_positions_angstrom": [[-2.004, 5.422, -16.575], [-0.36, 3.305, -16.248], [-4.418, 4.704, -16.222], [-6.858, 5.395, -15.909], [-5.838, 2.501, -15.323], [-0.808, 1.175, -14.552], [-3.524, 1.165, -14.576], [-2.551, 4.036, -14.211], [-7.714, 3.388, -13.58], [-5.552, 5.253, -13.475], [-5.519, 2.337, -12.486], [-0.207, 5.4, -12.43], [-1.996, 2.172, -12.218], [-3.826, 4.06, -11.831], [-5.981, 1.419, -10.13], [-2.026, 1.406, -9.923], [-0.008, 5.73, -9.988], [-4.008, 5.627, -9.926], [-6.009, 2.785, -8.062], [-2.016, 2.886, -7.984], [-7.995, 4.232, -8.052], [-4.038, 4.229, -7.956], [-4.01, 0.0, -6.015], [-6.015, 1.418, -6.015], [0.0, 0.0, -6.015], [-2.005, 1.418, -6.015], [-2.005, 2.835, -4.01], [-4.01, 4.253, -4.01], [-6.015, 2.835, -4.01], [0.0, 4.253, -4.01], [0.0, 0.0, -2.005], [-2.005, 1.418, -2.005], [-4.01, 0.0, -2.005], [-6.015, 1.418, -2.005], [-6.015, 2.835, 0.0], [0.0, 4.253, 0.0], [-2.005, 2.835, 0.0], [-4.01, 4.253, 0.0], [-4.01, 0.0, 2.005], [-6.015, 1.418, 2.005], [0.0, 0.0, 2.005], [-2.005, 1.418, 2.005], [-2.005, 2.835, 4.01], [-4.01, 4.253, 4.01], [-6.015, 2.835, 4.01], [0.0, 4.253, 4.01], [0.0, 0.0, 6.015], [-2.005, 1.418, 6.015], [-4.01, 0.0, 6.015], [-6.015, 1.418, 6.015], [-8.02, 4.249, 8.008], [-4.004, 4.27, 8.048], [-2.022, 2.841, 8.009], [-5.994, 2.847, 8.02], [-8.015, 5.727, 9.974], [-2.041, 1.414, 9.999], [-4.028, 5.621, 10.129], [-5.986, 1.411, 10.014], [-7.967, 4.221, 11.88], [-2.037, 2.936, 11.912], [-5.921, 2.824, 12.008], [-4.025, 4.361, 12.282], [-1.616, 1.534, 13.884], [-7.894, 5.402, 14.01], [-5.962, 1.635, 14.234], [-5.157, 4.649, 14.955], [-2.813, 3.258, 15.378], [-8.028, 3.074, 15.792], [-1.965, 0.259, 16.067], [-7.164, 0.227, 16.481], [-4.861, 1.781, 16.745], [-3.904, 4.639, 17.521], [-2.325, 2.4, 17.79], [-6.289, 3.815, 17.845], [-0.702, 4.528, 18.138], [-7.807, 1.704, 18.753], [-5.404, 0.398, 19.225], [-2.621, 0.286, 19.62], [-4.506, 3.173, 19.878], [-1.717, 3.16, 20.24], [-7.395, 4.595, 20.647], [-6.434, 1.777, 21.322], [-0.848, 1.033, 21.662], [-4.877, 5.275, 21.658], [-3.269, 1.768, 21.983], [-2.341, 4.572, 22.618], [-8.005, 3.202, 23.052], [-5.19, 3.128, 23.444], [-7.088, 0.356, 23.706], [-4.293, 0.325, 24.051], [-1.934, 1.717, 24.577]]}}], "notes_on_the_results": {"notes": ["the search could add or remove atoms at the chemical potentials given, as if from a reservoir, and the interface energy includes what that gained; had the two crystals been their only source, with pure elements left over, the same cells would give 1.31 J/m², or less if those elements reacted in turn", "the calculated gap is 0.2 to 0.4 eV narrower than the measured one"]}, "run_times": ["structure search with the learned potential PET-MAD, 2 runs (91 to 94 atoms): 392 to 396 s each on 16 vCPUs (Intel Xeon).", "r²SCAN relaxation in our DFT code, 2 runs (91 to 94 atoms): 88 to 257 s each on 16 vCPUs (AMD EPYC).", "r²SCAN single point in our DFT code (94 atoms): 1,133 s on 16 vCPUs (AMD EPYC).", "r²SCAN single point in our DFT code (91 atoms): 219 s on 16 vCPUs (AMD EPYC)."]}